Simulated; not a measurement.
{"formula": "BaCuAs", "space_group": "P-6m2", "property": "electronic permittivity and Born charges", "method": {"name": "HSE06 perturbation theory, with the ions held, on the structure from r²SCAN+rVV10", "program": "dft", "known_error": "In our tests of HSE06 on 19 crystals without moments, the electronic permittivity was typically 2% from the measured one, and at worst 35% too low."}, "notes": ["The indices and the reflectance, at normal incidence, hold well below the gap and above the vibrations, and the polarisability is by Clausius and Mossotti's relation. A single permittivity is a mean over directions, and the single index and the reflectance follow from the mean electronic permittivity. The principal indices are listed lowest first, and the birefringence is their spread.", "Tensors have x along a and y in the plane of a and b, and a Born tensor is that of the atom at its site's listed position, with a row for each direction of the field.", "The structure's stability wasn't tested in HSE06."], "caution": "Some of these results are doubtful; see the notes after them.", "values": {"electronic_permittivity": 10.3, "refractive_index": 3.21, "principal_refractive_indices": [2.894, 3.356, 3.356], "birefringence": 0.462, "reflectance_below_the_gap": 0.276, "electronic_polarisability_Å3_per_formula_unit": 13.3, "electronic_permittivity_tensor": [[11.3, 0, 0], [0, 11.3, 0], [0, 0, 8.38]], "born_charges_e": [{"site": "Ba", "mean": 2.61, "tensor": [[2.17, 0, 0], [0, 2.17, 0], [0, 0, 3.48]]}, {"site": "Cu", "mean": 0.37, "tensor": [[0.9, 0, 0], [0, 0.9, 0], [0, 0, -0.7]]}, {"site": "As", "mean": -2.98, "tensor": [[-3.07, 0, 0], [0, -3.07, 0], [0, 0, -2.78]]}]}, "structure": {"cell": {"a": 4.292, "c": 4.626}, "sites": [["Ba", "1a", 0, 0, 0], ["Cu", "1d", "1/3", "2/3", 0.5], ["As", "1f", "2/3", "1/3", 0.5]], "relaxed_in": "r²SCAN+rVV10", "starting_structure": "a calculated one from the Alexandria database"}, "ground_state": {"method": "r²SCAN+rVV10", "program": "dft", "energy_above_hull_meV_per_atom": 0, "magnetic_order": "none"}, "notes_on_the_results": {"notes": ["Where the gap without exact exchange is narrow or closed, as it is here, HSE06's electronic permittivity can be far off.", "The remaining notes are on the crystal's structure and ground state.", "In r²SCAN+rVV10, a gap as narrow as this crystal's is often half the real one, or less."]}, "run_times": {"this_property": ["HSE06 single point (3 atoms, 5×5×5 k-mesh): 9 s on 16 vCPUs (AMD EPYC).", "HSE06 DFPT permittivity and Born charges with their ground state (3 atoms, 5×5×5 k-mesh, 1,440-point non-uniform k-mesh for the field's response in a reduced basis, 3×3×3 k-mesh for the exact exchange in that response): 3.5 min on 16 vCPUs (AMD EPYC).", "Together these used 58 vCPU-minutes."]}}